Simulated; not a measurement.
{"formula": "Ba3Sc4O9", "space_group": "R-3", "property": "electric field gradients and quadrupole couplings", "method": {"name": "r²SCAN", "program": "dft", "known_error": "In our tests on 74 crystals, 83 quadrupole couplings of various elements lay typically 10% from the measured ones, and within 25% four times in five, though small ones can be far off."}, "notes": ["The gradients are for atoms at rest. Vzz is the tensor's principal value of largest size. A coupling is the size of eQVzz/h, for the isotope's tabulated quadrupole moment Q (Stone, IAEA, INDC(NDS)-0833, 2021). A site's number counts its element's sites in the structure's order.", "The remaining notes are on the crystal's structure and ground state.", "The gap in r²SCAN is typically 20 to 30% too narrow, by our tests."], "caution": "Some of these results are doubtful; see the notes after them.", "structure": {"cell": {"a": 5.791, "c": 23.806}, "sites": [["Ba", "3a", 0, 0, 0], ["Ba", "6c", 0, 0, 0.4213], ["Sc", "6c", 0, 0, 0.1577], ["Sc", "6c", 0, 0, 0.2821], ["O", "9e", 0.5, 0, 0], ["O", "18f", 0.011, 0.4824, 0.4438]], "relaxed_in": "r²SCAN", "starting_structure": "a guess, made by putting other elements into another crystal's structure, and relaxing or resizing it with learned potentials"}, "values": {"sites": {"Ba1": {"Vzz_1e21_V_per_m2": 11.2, "asymmetry": 0.0, "isotope": "137Ba", "quadrupole_coupling_size_MHz": 63.9, "highest_NQR_line_MHz": 32.0}, "Ba2": {"Vzz_1e21_V_per_m2": 15.6, "asymmetry": 0.0, "isotope": "137Ba", "quadrupole_coupling_size_MHz": 89.2, "highest_NQR_line_MHz": 44.6}, "Sc1": {"Vzz_1e21_V_per_m2": -2.76, "asymmetry": 0.0, "Vzz_axis": "along c", "isotope": "45Sc", "quadrupole_coupling_size_MHz": 14.7, "highest_NQR_line_MHz": 3.14}, "Sc2": {"Vzz_1e21_V_per_m2": -2.1, "asymmetry": 0.0, "Vzz_axis": "along c", "isotope": "45Sc", "quadrupole_coupling_size_MHz": 11.2, "highest_NQR_line_MHz": 2.39}, "O1": {"Vzz_1e21_V_per_m2": -1.2, "asymmetry": 0.54, "isotope": "17O", "quadrupole_coupling_size_MHz": 0.746, "highest_NQR_line_MHz": 0.213}, "O2": {"Vzz_1e21_V_per_m2": 0.94, "asymmetry": 1.0, "isotope": "17O", "quadrupole_coupling_size_MHz": 0.582, "highest_NQR_line_MHz": 0.154}}}, "ground_state": {"method": "r²SCAN", "program": "dft", "energy_above_hull_meV_per_atom": 0, "magnetic_order": "none"}, "notes_on_the_results": {"notes": ["Where the asymmetry is near 1, Vzz's sign and axis say little."]}, "run_times": {"this_property": ["r²SCAN single point with electric field gradients (16 atoms, 196 k-points): 13 s on 4 vCPUs (AMD EPYC)."]}}